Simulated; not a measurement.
{"molecule": "GeMe2(NH2)2", "what": "How diaminodimethylgermane ionises, takes up an electron and breaks into ions, in the gas", "formula": "C2H10GeN2", "ligands": {"Me": "methyl", "NH2": "amido"}, "about": "Each species is calculated as one molecule in vacuum, in its lowest form found. Molecules are chosen to fill series, and some have never been made.", "series": ["The ions of MMe2(NH2)2, in the gas", "The ions of Ge(NH2)2X2, in the gas", "The ions of GeMe2X2, in the gas", "The ions of GeMeₙ(NH2)2, in the gas", "The ions of GeMe₄₋ₙ(NH2)ₙ, in the gas", "The ions of GeMe2(NH2)ₙ, in the gas", "Ions by the loss of Me from MMe2(NH2)2, in the gas", "Ions by the loss of X from Ge(NH2)2X2, in the gas", "Ions by the loss of Me from GeMe2X2, in the gas", "Ions by the loss of Me from GeMe₄₋ₙ(NH2)ₙ, in the gas", "Ions by the loss of Me from GeMe2(NH2)ₙ, in the gas", "Ions by the loss of NH2 from MMe2(NH2)2, in the gas", "Ions by the loss of NH2 from Ge(NH2)2X2, in the gas", "Ions by the loss of X from GeMe2X2, in the gas", "Ions by the loss of NH2 from GeMeₙ(NH2)2, in the gas", "Ions by the loss of NH2 from GeMe₄₋ₙ(NH2)ₙ, in the gas"], "method": {"program": "PySCF 2.15.1, with density fitting. Our own code converges most of its orbitals, by direct minimisation, moves the atoms, and does some of its sums in a faster order.", "structures": "Relaxed in ωB97X-D3(BJ) and def2-TZVP (def2-SVP on C and H past 12 atoms), with core potentials beyond Kr, and with diffuse s and p functions for an anion. Differences of its forces gave the harmonic vibrations. Hirshfeld's charges and spins rest on spherical, spin-restricted Hartree–Fock atoms in their ground configurations, with fractional fillings.", "search": "A neutral's shapes, conformers and spins were searched with the learned potential OrbMol-v2, and then with DFT. Each ion was relaxed in its likely spins, first in def2-SVP, from the neutral's structure, from forms that the potential proposed and, with up to 8 atoms, from stretched and bent ones. It's the lowest form that any start reached, even if its bonds changed. Other isomers weren't searched for, and may lie lower.", "energies": "Differences of single points on those structures, with all electrons and scalar relativity (X2C), in x2c-TZVPPall with diffuse s, p and d functions (on H, x2c-TZVPall with a diffuse s). Each electronic state is the lowest found in ωB97X-D3(BJ), and the other methods start from it. Open shells are unrestricted, and so is a singlet where that was found to lower it. The main method is ωB97M-V, whose VV10 term is added after convergence, and B2GP-PLYP is a double hybrid. Each species has the spin that is lowest in ωB97M-V, unless all three other functionals put another lower. PBE0, and r²SCAN more so, tend to spread a hole or an extra electron too widely, which makes such ions too stable. An anion counts only if it holds its electron, in ωB97M-V and at its own structure, since the energy of one that doesn't depends on the basis.", "CCSD(T)": "On BHandHLYP's determinant of the same state, in x2c-QZVPPall with diffuse s to f functions (on H, x2c-TZVPPall with diffuse s and p). The empty orbitals are cut to the natural ones with fillings over about 10⁻⁴, and MP2 adds the rest. The valence is correlated, with the outer core of groups 1 to 12 and the filled d shell of groups 13 and 14. It isn't extrapolated to a complete basis.", "shared_terms": "Every method's value includes the same spin–orbit shift, from two-component X2C with Boettger's screening, in a split-valence basis, with 30% exact and 70% non-collinear Slater exchange, whose spin part is scaled where a transition metal's spin would otherwise change. In tests that scaling itself lowered a state by up to 0.14 eV (2% of an ionisation energy), and which states had it isn't recorded. The shift can also miss much of a degenerate level's lowering, which matters most in small radicals of heavy metals. Adiabatic values and thresholds are for 0 K, with the same unscaled zero-point energies. Vertical ones have none. An affinity is positive where the anion lies below the neutral.", "neutrals_whose_search_was_refined_in_PBE0-D3(BJ)_in_dft": ["GeMe2(NH2)2", "GeMe(NH2)2", "CH3", "GeMe2(NH2)", "NH2"]}, "checks_against_measurements": ["On 58 measured vertical ionisation energies of main-group molecules (all closed-shell, and mostly halides, hydrides and organics), ωB97M-V is off by a mean of 0.14 eV (1.3%), which passes the limit of 3% that was set beforehand, as do its trends. It had no case like this one, so this counts as unchecked.", "On 34 measured adiabatic ionisation energies of main-group molecules (mostly small hydrides, halides and alkyls, and none of Ga, In, Sn or Zn), ωB97M-V is off by a mean of 0.16 eV (1.6%), which passes the limit of 3% that was set beforehand, as do its trends. It had no case like this one, so this counts as unchecked.", "On 16 measured thresholds of dissociative ionisation (of halomethanes, three hydrides and three carbonyls), ωB97M-V is off by a mean of 0.25 eV (2.1%), which passes the limit of 3% that was set beforehand, as do its trends. It had no case like this one, so this counts as unchecked.", "Vertical affinities and the other thresholds have no check of their own."], "check_of_the_search": "120 of these molecules, of up to 25 atoms, were drawn at random and calculated again from other starts, with twice the search. Of 63 main-group ones, 59 kept their ionisation energies and adiabatic affinity within 0.05 eV (about 0.5% of an ionisation energy), and in 1 a value changed by over 0.2 eV or only one search found the ion. Of 57 with a transition metal, 54 kept their ionisation energies and adiabatic affinity within 0.05 eV (about 0.5% of an ionisation energy), and in none a value changed by over 0.2 eV or only one search found the ion.", "check_in_a_second_code": "Psi4 1.11 repeated ωB97M-V's single points for 56 small molecules drawn at random, from its own first guess and with no search for the electronic state. Of 99 adiabatic ionisation energies and affinities, 88 agree within 0.02 eV (about 0.2% of an ionisation energy, or 1% of an affinity), and 9 differ by over 0.1 eV. In 8 of those Psi4's total energies are the higher, as they would be if it stopped in a higher state. The median difference is 0.3 meV. ", "ionisation": {"vertical_ionisation_energy": {"eV": {"ωB97M-V": 8.92, "PBE0-D3(BJ)": 8.56, "r²SCAN-D4": 8.37, "B2GP-PLYP-D3(BJ)": 8.81, "CCSD(T)": 8.93}, "agreement": "They agree on its sign, and span 0.56 eV (6% of ωB97M-V's).", "of_which_eV": {"spin–orbit": 0.0}}, "adiabatic_ionisation_energy": {"eV": {"ωB97M-V": 8.23, "PBE0-D3(BJ)": 7.97, "r²SCAN-D4": 7.84, "B2GP-PLYP-D3(BJ)": 8.18, "CCSD(T)": 8.33}, "agreement": "They agree on its sign, and span 0.49 eV (6% of ωB97M-V's).", "of_which_eV": {"zero-point": 0.0, "spin–orbit": 0.0}}, "the_ion's_relaxation_from_the_neutral's_structure_in_ωB97M-V_eV": -0.7, "the_orbital_that_is_emptied_in_ωB97M-V": {"percent_on": {"N 2p": 98}, "rms_radius_Å": 1.9, "without_that_electron_it_is_a": "doublet"}}, "attachment": {"notes": ["At the neutral's structure, GeMe2(NH2)2⁻ isn't bound in these calculations, so no vertical affinity is given.", "No form of GeMe2(NH2)2⁻ was found that holds its electron and lies less than 1 eV above GeMe2(NH2)2, in ωB97X-D3(BJ) and without zero-point energy."]}, "breaking": {"a_threshold_is": "The least energy that an electron has to bring, for two parts at rest in their lowest forms. An ion can appear later than that, since no barrier or rate of breaking is calculated, and attachment happens only at the molecule's resonances, which aren't calculated either. A negative threshold means that the step gives out energy. To break a bond into neutrals or an ion pair, an electron usually has to excite the molecule first, which can take several eV more than the energy given. Only the breaks that are listed were calculated, and another, such as one within a ligand or the loss of H2 or HX, may need less.", "breaks": [{"parts": [{"species": "GeMe(NH2)2", "name": "diamido(methyl)germanium", "spins": {"GeMe(NH2)2": "doublet", "GeMe(NH2)2⁺": "singlet", "GeMe(NH2)2⁻": "singlet"}, "in_ωB97M-V_eV": {"adiabatic ionisation energy": 5.85, "adiabatic electron affinity": 1.4}}, {"species": "CH3", "name": "methyl radical", "spins": {"CH3": "doublet", "CH3⁺": "singlet", "CH3⁻": "singlet"}, "in_ωB97M-V_eV": {"adiabatic ionisation energy": 9.74, "adiabatic electron affinity": 0.05}}], "thresholds": [{"bond dissociation energy at 0 K": "GeMe2(NH2)2 → GeMe(NH2)2 + CH3", "eV": {"ωB97M-V": 3.33, "PBE0-D3(BJ)": 3.22, "r²SCAN-D4": 3.0, "B2GP-PLYP-D3(BJ)": 3.29, "CCSD(T)": 3.39}, "agreement": "They agree on its sign, and span 0.39 eV (12% of ωB97M-V's).", "of_which_eV": {"zero-point": -0.2, "spin–orbit": 0.0}}, {"dissociative ionisation": "e⁻ + GeMe2(NH2)2 → GeMe(NH2)2⁺ + CH3 + 2 e⁻", "eV": {"ωB97M-V": 9.18, "PBE0-D3(BJ)": 9.11, "r²SCAN-D4": 9.0, "B2GP-PLYP-D3(BJ)": 9.12, "CCSD(T)": 9.25}, "agreement": "They agree on its sign, and span 0.25 eV (3% of ωB97M-V's).", "of_which_eV": {"zero-point": -0.14, "spin–orbit": 0.0}, "dissociation_energy_of_GeMe2(NH2)2⁺_into_these_in_ωB97M-V_eV": 0.95}, {"dissociative ionisation": "e⁻ + GeMe2(NH2)2 → GeMe(NH2)2 + CH3⁺ + 2 e⁻", "eV": {"ωB97M-V": 13.07, "PBE0-D3(BJ)": 13.21, "r²SCAN-D4": 13.16, "B2GP-PLYP-D3(BJ)": 13.06, "CCSD(T)": 13.2}, "agreement": "They agree on its sign, and span 0.15 eV (1% of ωB97M-V's).", "of_which_eV": {"zero-point": -0.16, "spin–orbit": 0.0}, "dissociation_energy_of_GeMe2(NH2)2⁺_into_these_in_ωB97M-V_eV": 4.83}, {"dissociative attachment": "e⁻ + GeMe2(NH2)2 → GeMe(NH2)2⁻ + CH3", "eV": {"ωB97M-V": 1.93, "PBE0-D3(BJ)": 1.98, "r²SCAN-D4": 1.77, "B2GP-PLYP-D3(BJ)": 1.96, "CCSD(T)": 1.96}, "agreement": "They agree on its sign, and span 0.21 eV (11% of ωB97M-V's).", "of_which_eV": {"zero-point": -0.25, "spin–orbit": 0.0}}, {"dissociative attachment": "e⁻ + GeMe2(NH2)2 → GeMe(NH2)2 + CH3⁻", "eV": {"ωB97M-V": 3.28, "PBE0-D3(BJ)": 3.29, "r²SCAN-D4": 3.13, "B2GP-PLYP-D3(BJ)": 3.34, "CCSD(T)": 3.34}, "agreement": "They agree on its sign, and span 0.21 eV (6% of ωB97M-V's).", "of_which_eV": {"zero-point": -0.23, "spin–orbit": 0.0}}, {"ion pair": "e⁻ + GeMe2(NH2)2 → GeMe(NH2)2⁺ + CH3⁻ + e⁻", "eV": {"ωB97M-V": 9.13, "PBE0-D3(BJ)": 9.18, "r²SCAN-D4": 9.13, "B2GP-PLYP-D3(BJ)": 9.17, "CCSD(T)": 9.2}, "agreement": "They agree on its sign, and span 0.07 eV (1% of ωB97M-V's).", "of_which_eV": {"zero-point": -0.17, "spin–orbit": 0.0}}]}, {"parts": [{"species": "GeMe2(NH2)", "name": "amidodimethylgermanium", "spins": {"GeMe2(NH2)": "doublet", "GeMe2(NH2)⁺": "singlet", "GeMe2(NH2)⁻": "singlet"}, "in_ωB97M-V_eV": {"adiabatic ionisation energy": 5.92, "adiabatic electron affinity": 1.24}}, {"species": "NH2", "name": "amino radical", "spins": {"NH2": "doublet", "NH2⁺": "triplet", "NH2⁻": "singlet"}, "in_ωB97M-V_eV": {"adiabatic ionisation energy": 11.11, "adiabatic electron affinity": 0.67}}], "thresholds": [{"bond dissociation energy at 0 K": "GeMe2(NH2)2 → GeMe2(NH2) + NH2", "eV": {"ωB97M-V": 3.72, "PBE0-D3(BJ)": 3.59, "r²SCAN-D4": 3.46, "B2GP-PLYP-D3(BJ)": 3.71, "CCSD(T)": 3.8}, "agreement": "They agree on its sign, and span 0.34 eV (9% of ωB97M-V's).", "of_which_eV": {"zero-point": -0.19, "spin–orbit": 0.0}}, {"dissociative ionisation": "e⁻ + GeMe2(NH2)2 → GeMe2(NH2)⁺ + NH2 + 2 e⁻", "eV": {"ωB97M-V": 9.64, "PBE0-D3(BJ)": 9.54, "r²SCAN-D4": 9.5, "B2GP-PLYP-D3(BJ)": 9.62, "CCSD(T)": 9.75}, "agreement": "They agree on its sign, and span 0.25 eV (3% of ωB97M-V's).", "of_which_eV": {"zero-point": -0.14, "spin–orbit": 0.0}, "dissociation_energy_of_GeMe2(NH2)2⁺_into_these_in_ωB97M-V_eV": 1.41}, {"dissociative ionisation": "e⁻ + GeMe2(NH2)2 → GeMe2(NH2) + NH2⁺ + 2 e⁻", "eV": {"ωB97M-V": 14.83, "PBE0-D3(BJ)": 14.68, "r²SCAN-D4": 14.54, "B2GP-PLYP-D3(BJ)": 14.79, "CCSD(T)": 14.93}, "agreement": "They agree on its sign, and span 0.39 eV (3% of ωB97M-V's).", "of_which_eV": {"zero-point": -0.25, "spin–orbit": 0.0}, "dissociation_energy_of_GeMe2(NH2)2⁺_into_these_in_ωB97M-V_eV": 6.6}, {"dissociative attachment": "e⁻ + GeMe2(NH2)2 → GeMe2(NH2)⁻ + NH2", "eV": {"ωB97M-V": 2.48, "PBE0-D3(BJ)": 2.49, "r²SCAN-D4": 2.35, "B2GP-PLYP-D3(BJ)": 2.54, "CCSD(T)": 2.52}, "agreement": "They agree on its sign, and span 0.19 eV (8% of ωB97M-V's).", "of_which_eV": {"zero-point": -0.26, "spin–orbit": 0.0}}, {"dissociative attachment": "e⁻ + GeMe2(NH2)2 → GeMe2(NH2) + NH2⁻", "eV": {"ωB97M-V": 3.05, "PBE0-D3(BJ)": 3.05, "r²SCAN-D4": 2.93, "B2GP-PLYP-D3(BJ)": 3.07, "CCSD(T)": 3.08}, "agreement": "They agree on its sign, and span 0.15 eV (5% of ωB97M-V's).", "of_which_eV": {"zero-point": -0.2, "spin–orbit": 0.0}}, {"ion pair": "e⁻ + GeMe2(NH2)2 → GeMe2(NH2)⁺ + NH2⁻ + e⁻", "eV": {"ωB97M-V": 8.97, "PBE0-D3(BJ)": 9.0, "r²SCAN-D4": 8.97, "B2GP-PLYP-D3(BJ)": 8.97, "CCSD(T)": 9.03}, "agreement": "They agree on its sign, and span 0.06 eV (1% of ωB97M-V's).", "of_which_eV": {"zero-point": -0.16, "spin–orbit": 0.0}}]}], "notes": ["In ωB97M-V the lowest dissociative ionisation here is e⁻ + GeMe2(NH2)2 → GeMe(NH2)2⁺ + CH3 + 2 e⁻, at 9.18 eV. It's the lowest in the other methods too.", "In ωB97M-V the lowest dissociative attachment here is e⁻ + GeMe2(NH2)2 → GeMe(NH2)2⁻ + CH3, at 1.93 eV. It's the lowest in the other methods too."]}, "structures": [{"species": "GeMe2(NH2)2", "spin": "singlet", "in_ωB97X-D3(BJ)": {"parts": [{"part": "Ge", "count": 1, "Hirshfeld_charge_e": 0.47}, {"part": "Me", "count": 2, "distances_Å": {"Ge–C": 1.94}, "Hirshfeld_charge_e": -0.07}, {"part": "NH2", "count": 2, "distances_Å": {"Ge–N": 1.851}, "Hirshfeld_charge_e": -0.16}], "angles_degrees": {"C–Ge–C": [115], "C–Ge–N": [106], "N–Ge–N": [116]}, "zero_point_energy_eV": 3.402, "atoms_Å": "Ge 0.000 0.000 0.000; C -0.146 0.620 -1.832; H -0.448 -0.208 -2.491; H 0.820 1.009 -2.188; H -0.890 1.426 -1.904; C -1.631 -0.719 0.766; H -2.420 0.047 0.771; H -1.975 -1.587 0.184; H -1.461 -1.046 1.804; N 0.447 1.481 1.018; H 1.273 1.978 0.711; H 0.530 1.308 2.011; N 1.227 -1.386 -0.013; H 1.384 -1.828 0.884; H 2.127 -1.159 -0.416"}}, {"species": "GeMe2(NH2)2⁺", "spin": "doublet", "⟨S²⟩_in_ωB97M-V": 0.76, "starts_relaxed": {"by the learned potential": 28, "by DFT": 3}, "in_ωB97X-D3(BJ)": {"parts": [{"part": "Ge", "count": 1, "Hirshfeld_charge_e": 0.57, "Hirshfeld_spin": 0.01}, {"part": "Me", "count": 2, "distances_Å": {"Ge–C": 1.912}, "Hirshfeld_charge_e": 0.05, "Hirshfeld_spin": 0.0}, {"part": "NH2", "count": 2, "distances_Å": {"Ge–N": 1.877}, "Hirshfeld_charge_e": 0.16, "Hirshfeld_spin": 0.5}], "angles_degrees": {"C–Ge–C": [124], "C–Ge–N": [110], "N–Ge–N": [84]}, "zero_point_energy_eV": 3.407, "atoms_Å": "Ge 0.000 0.000 0.000; C 1.697 -0.551 0.688; H 2.184 -1.231 -0.027; H 2.343 0.327 0.830; H 1.583 -1.069 1.651; C -0.227 0.933 -1.654; H 0.169 0.325 -2.480; H -1.288 1.146 -1.844; H 0.328 1.883 -1.622; N -1.247 -1.396 0.140; H -1.215 -2.068 0.900; H -2.175 -1.327 -0.267; N -1.025 0.802 1.351; H -0.954 0.512 2.321; H -1.912 1.254 1.153"}}], "run_times": ["ωB97X-D3(BJ) relaxations of a neutral species, with its vibrations, and its single points in four functionals and with spin–orbit coupling, and its ions at that structure, its Hartree–Fock orbitals and its dipole in small fields, in PySCF, 5 runs (3 to 15 atoms): 35 to 952 s each on 4 vCPUs (AMD EPYC).", "CCSD(T) in a quadruple-zeta basis, in PySCF, 15 runs (11 to 15 atoms): 104 to 1,597 s each on 16 vCPUs (AMD EPYC, Intel Xeon).", "search over the ions' shapes, conformers and spins, with the learned potential OrbMol-v2, 5 runs (3 to 15 atoms): 16 to 64 s each on 4 vCPUs (AMD EPYC, Intel Xeon).", "ωB97X-D3(BJ) relaxations of a cation, with its vibrations, and its single points in four functionals and with spin–orbit coupling, in PySCF, 5 runs (3 to 15 atoms): 17 to 1,056 s each on 4 vCPUs (AMD EPYC).", "ωB97X-D3(BJ) relaxations of an anion, in PySCF (15 atoms): 354 s on 4 vCPUs (AMD EPYC).", "ωB97X-D3(BJ) relaxations of an anion, with its vibrations, and its single points in four functionals and with spin–orbit coupling, in PySCF, 4 runs (3 to 12 atoms): 26 to 791 s each on 4 vCPUs (AMD EPYC).", "CCSD(T) in a quadruple-zeta basis, in PySCF, 6 runs (3 to 4 atoms): 9 to 14 s each on 4 vCPUs (AMD EPYC)."]}